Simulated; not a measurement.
{"material": "amorphous Si₂N₂O", "defect": "Al in place of Si", "method": "These results are calculated by density functional theory, in the hybrid HSE06 unless a key names another functional. The film is modelled by 6 periodic cells, with no surface, which were chosen from 32 for a low energy, a wide gap and few dangling bonds. First the learned potential PET-MAD-S 1.6 quenched 1 from the melt at about 60 K/ps, with springs to keep hot anions from pairing; learned NEP potentials quenched 5 from the melt at about 4 K/ps and a chosen density, with springs against gas molecules, and the learned PET-MAD-S 1.6 annealed those. r²SCAN then aged each by keeping whichever of over 100 local disturbances lowered it, and r²SCAN+rVV10 relaxed it to zero stress. Plain r²SCAN then relaxed its atoms once more. Each site is a random Si atom of a cell. The film only relaxes about the defect, and isn't melted or annealed with it, so an impurity that was there during growth may be bonded otherwise. Our plane-wave PAW DFT code relaxed each charge at fixed volume and spin, first in r²SCAN (500 eV) from distorted starts and from the neighbouring charges' structures, and then in HSE06 (450 eV) from the best of those, at the k-point (¼, ¼, ¼), with Γ too for the band edges. Spin–orbit coupling and zero-point motion are left out. Charged cells have Kumagai and Oba's correction, and vertical levels that of Gake et al., both in our own code, with the film's dielectric constants from perturbation theory in r²SCAN, at Γ in one to three of its cells.", "known_error": "In our tests, mostly on vacancies, H and main-group guests in oxides and nitrides, a site's thermodynamic level in HSE06 moved by 0.05 eV in VASP at the same structures (root mean square), by 0.2 in a cell four times as large, and by 0.2 with 60% more starts, which moved a mean of six sites by 0.1. Most hardly moved, and a few by 1 eV or more. Those starts moved HSE06's vertical levels by 0.4 eV, and formation energies in both HSE06 and r²SCAN by 0.2, apart from two sites in Si₃N₄. Where we compared them, HSE06's gaps of such cells lay from about 1.5 eV under measured ones (SiO₂ and AlN) to about 1 over (Nb₂O₅), so whether a level near an edge is in a real film's gap isn't settled.", "check_against_measurements": "We found no measured level of an identified defect in an amorphous nitride. In HSE06, eleven vertical levels in amorphous oxides were 0.9 eV from measured absorption, photoemission and detrapping energies (root mean square), which misses our bar of 0.6, though an absorption also has the attraction that these leave out. The error in a change was 1.2 eV, against 2.1 for predicting none. HSE06's thermodynamic levels in two silicate glasses failed against redox potentials in melts: under 80% of pairs were in order, and changes were worse than predicting none. A melt compensates each charge and these cells don't, and the errors follow the defect's charge, by about 1 eV for each unit.", "definitions": "A level is the Fermi level at which two relaxed charges are equal in energy, whatever barrier lies between them. A vertical level keeps the atoms of its first charge, and has no attraction between electron and hole. Each method's edges are its own highest filled and lowest empty levels of the same cell with nothing added. They can be tail states, and they and the film's own traps can lie on the miscoordinated atoms that a fast quench leaves. U is the level at which a charge gains an electron less that at which it loses one. It is given only at sites where every carrier is on or beside the defect, and the spin on the Al changes in both steps with no bond between anions made or broken, so its mean needn't be the difference of the mean levels. A carrier counts as spread if under about half of it lies in a sphere of 15 atoms' volume. So small a cell can't hold a shallow, hydrogen-like state. A state with no unpaired electron is spin-restricted. Each method has its own state of each charge, which is the lowest that it found, except that one with a spread carrier has to be 0.7 eV lower to count, and one with a carrier trapped elsewhere 0.5 eV. Charges that weren't tried can be lower, as the film itself can trap further carriers. A bond is any contact within 0.45 Å of the covalent radii's sum that no third atom bridges at over 80°. Formation energies have the Fermi level at the method's own valence edge, and exchange atoms with fcc Al and Si. They leave out what the glass itself gained, where undoing the defect shows a gain. If the Al held all the change, its formal valence would be the charge plus 4. An atom's spin or share is that in its Voronoi cell.", "charges_tried": ["0", "−1"], "site": "3 of 6", "place_angstrom": [1.35, 4.88, 9.32], "bonds_of_the_Si_that_was_there_in_r2scan": "O at 1.64, N at 1.73, N at 1.75, N at 1.76 Å", "the_host_cells_atoms_by_number_of_bonds_in_r2scan": {"N": {"2": 1, "3": 42, "4": 1}, "O": {"2": 22}, "Si": {"4": 44}}, "structure_before_relaxing_made_from_the_r2scan_host": {"lattice_angstrom": [[10.882, 0.043, 0.028], [0.043, 10.531, -0.112], [0.028, -0.112, 10.928]], "positions_angstrom": {"N1": [3.54, 1.75, 7.59], "N2": [4.37, 1.35, 4.31], "N3": [6.91, 5.54, 5.62], "N4": [8.77, 7.48, 9.7], "N5": [7.25, 0.51, 3.97], "N6": [9.35, 7.92, 1.51], "N7": [2.83, 6.59, 3.69], "N8": [6.58, 8.0, 3.61], "N9": [4.87, 3.47, 5.88], "N10": [1.33, 0.74, 10.61], "N11": [2.66, 8.43, 6.0], "N12": [3.5, 10.51, 1.54], "N13": [9.22, 5.3, 0.28], "N14": [0.47, 10.29, 5.78], "N15": [8.69, 10.05, 10.65], "N16": [6.85, 6.48, 1.31], "N17": [10.92, 7.11, 3.71], "N18": [3.89, 5.09, 1.37], "N19": [2.04, 6.16, 10.32], "N20": [1.95, 9.88, 8.11], "N21": [6.34, 1.31, 6.62], "N22": [5.47, 5.63, 9.98], "N23": [1.88, 7.98, 1.6], "N24": [10.77, 5.55, 8.6], "N25": [2.93, 4.0, 3.85], "N26": [4.69, 7.68, 1.34], "N27": [8.09, 1.67, 8.77], "N28": [4.8, 7.43, 5.56], "N29": [6.72, 2.89, 4.08], "N30": [7.58, 9.65, 8.17], "N31": [2.05, 2.85, 5.73], "N32": [10.25, -0.04, 8.55], "N33": [5.35, 5.42, 3.75], "N34": [8.02, 5.11, 8.52], "N35": [9.54, 5.86, 6.01], "N36": [0.86, 2.49, 1.92], "N37": [0.3, 8.65, 10.29], "N38": [3.69, 9.12, 3.49], "N39": [1.55, 3.73, 10.6], "N40": [7.3, 3.44, 10.73], "N41": [10.88, 4.27, 4.09], "N42": [4.73, 9.72, 7.41], "N43": [5.84, 3.13, 8.7], "N44": [8.96, 3.05, 2.29], "O45": [6.29, 0.71, 10.39], "O46": [0.34, 7.77, 7.07], "O47": [1.95, 0.72, 3.89], "O48": [6.03, 8.27, 9.91], "O49": [2.86, 8.91, 10.51], "O50": [10.34, 1.63, 4.09], "O51": [3.95, 7.26, 8.25], "O52": [1.28, 5.48, 6.0], "O53": [9.19, 1.22, 6.46], "O54": [0.64, 2.01, 7.7], "O55": [7.22, 1.41, 1.57], "O56": [8.78, 5.78, 3.1], "O57": [8.95, 8.87, 4.18], "O58": [8.04, 3.49, 6.53], "O59": [10.03, 2.57, 10.71], "O60": [1.28, 5.42, 1.89], "O61": [6.84, 9.31, 5.75], "O62": [6.55, 7.17, 7.9], "O63": [6.74, 9.43, 1.44], "O64": [3.84, 0.51, 9.84], "O65": [0.08, 9.72, 2.98], "O66": [2.2, 4.15, 8.12], "Si67": [9.97, 5.73, 4.25], "Si68": [1.69, 7.78, 10.83], "Si69": [1.44, 6.79, 2.74], "Si70": [4.1, 8.18, 6.9], "Si71": [7.39, 8.16, 8.93], "Si72": [6.05, 1.45, 4.75], "Si73": [6.26, 7.97, 1.94], "Si74": [8.14, 5.13, 6.73], "Si75": [8.88, 3.58, 0.58], "Si76": [2.27, 5.05, 0.65], "Si77": [10.57, 2.9, 3.01], "Si78": [2.83, 0.15, 0.1], "Si79": [5.19, 6.1, 0.76], "Si80": [2.08, 2.7, 7.38], "Si81": [3.43, 8.73, 1.81], "Si82": [6.05, 4.27, 4.82], "Si83": [6.04, 6.73, 4.68], "Si84": [7.97, 2.02, 7.12], "Si85": [0.76, 10.09, 9.39], "Si86": [3.78, 5.25, 3.12], "Si87": [1.28, 9.05, 6.69], "Si88": [0.08, 6.16, 6.92], "Si89": [3.43, 7.88, 4.6], "Si90": [3.47, 0.17, 8.29], "Si91": [5.33, 7.04, 9.05], "Si92": [7.73, 2.02, 2.98], "Si93": [10.62, 0.82, 7.11], "Si94": [6.78, 2.12, 9.77], "Si95": [1.5, 4.24, 4.89], "Si96": [6.36, 10.09, 7.05], "Si97": [6.67, 4.49, 9.46], "Si98": [7.17, 0.12, 0.64], "Si99": [3.39, 0.25, 3.37], "Si100": [0.43, 0.3, 4.22], "Si101": [3.54, 2.79, 4.89], "Si102": [10.03, 8.44, 3.06], "Si103": [8.55, 6.32, 1.54], "Si104": [0.7, 2.42, 0.31], "Si105": [5.05, 2.54, 7.3], "Si106": [9.27, 5.8, 9.52], "Si107": [8.68, 0.1, 9.11], "Si108": [9.56, 8.53, 10.86], "Si109": [7.42, 9.37, 4.25], "Al110": [1.35, 4.88, 9.32]}}, "gap_in_hse06_ev": 4.23, "gap_in_r2scan_ev": 3.28, "levels": [{"charges": "0/−1", "above_valence_edge_in_hse06_ev": 1.02, "below_conduction_edge_in_hse06_ev": 3.21, "above_valence_edge_in_r2scan_ev": 0.44, "notes_on_hse06": ["Here a carrier lies mainly on the film's atoms beyond the defect's first neighbours at charge 0, in a trap that the film has anyway or that the defect made."]}], "states_in_hse06": [{"charge": "0", "unpaired_electrons": 1, "carriers": "some trapped elsewhere in the film", "lowest_of_the_charges_tried_at_fermi_levels": "below 1.02 eV", "formation_energy_in_r2scan_ev": 0.23, "bonds_of_the_added_Al": "O at 1.73, N at 1.86, N at 1.86, N at 1.89 Å", "atoms_with_most_spin": [{"atom": "N36", "spin": 0.82, "from_the_added_atom_angstrom": 4.4, "bonds": "Si at 1.71, Si at 1.72 Å"}], "unpaired_electrons_tried_in_either_method": [1], "starts": {"HSE06": 3, "r²SCAN": 8}, "largest_force_ev_per_angstrom": 0.023, "relaxed_positions_of_atoms_that_moved_over_0.15_angstrom": {"N39": [1.66, 3.68, 10.7], "O66": [2.32, 4.06, 8.08]}}, {"charge": "−1", "unpaired_electrons": 0, "lowest_of_the_charges_tried_at_fermi_levels": "above 1.02 eV", "formation_energy_in_r2scan_ev": 0.66, "correction_included_in_hse06_ev": 0.29, "bonds_of_the_added_Al": "O at 1.73, N at 1.86, N at 1.87, N at 1.88 Å", "unpaired_electrons_tried_in_either_method": [0], "starts": {"HSE06": 1, "r²SCAN": 6}, "largest_force_ev_per_angstrom": 0.008, "relaxed_positions_of_atoms_that_moved_over_0.15_angstrom": {"O66": [2.31, 4.07, 8.04]}}]}